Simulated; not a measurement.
{"material": "β-Al₁.₂₅In₀.₂₅Ga₀.₅O₃/β-Al₀.₇₅In₀.₅Ga₀.₇₅O₃ on β-Ga₂O₃(010)", "family": "junctions of β-Ga₂O₃'s alloys", "design": {"substrate": "beta-Ga2O3", "face": "010", "first": "beta-Al1.25In0.25Ga0.5O3", "second": "beta-Al0.75In0.5Ga0.75O3"}, "junction": "β-Al₁.₂₅In₀.₂₅Ga₀.₅O₃/β-Al₀.₇₅In₀.₅Ga₀.₇₅O₃ on β-Ga₂O₃(010)", "structure": "β-gallia", "substrate": "β-Ga₂O₃", "face": "(010)", "method": {"program": "dft", "version": "0.2.0 for most permittivities and relaxations of superlattices", "settings": "PAW at 520 eV. Each layer is relaxed in r²SCAN as a strained bulk crystal. Its band edges are those of a dielectric-dependent hybrid, which is PBE0 with its share of exact exchange set once to the inverse of the layer's electronic permittivity in r²SCAN. r²SCAN adds the shifts from a finer k-mesh and from spin–orbit coupling. The potentials at the atoms of an r²SCAN superlattice line up the two layers, whose middles are held while the interfaces relax, and the barriers are the mean of its two interfaces'."}, "check_against_measurements": {"summary": "The barrier for electrons was compared with 10 measured junctions of β-(Al,Ga)₂O₃ on β-Ga₂O₃ (Bhuiyan et al., 2020, 2021 and 2023; Wakabayashi et al., 2018), each a valence offset from photoemission plus measured gaps, with up to 52% Al, which was rounded to eighths. Its mean error was 0.07 eV in a value and 0.12 eV in a change between two junctions, but nine of the ten come from one laboratory and are uncertain by 0.15 to 0.2 eV, and four are on (100), which isn't offered here since its calculated value depends by up to 0.2 eV on where the alloy's cell is cut. The barrier for holes, on which the type of alignment rests, failed its check, and the face's effect, alloys with In or more Al, other substrates and the gaps are unchecked.", "properties": {"barrier for electrons": {"bar": "met", "least_change_taken_as_resolved": "0.2 eV"}}, "failed": {"barrier for holes": "an error in a change of 0.133 eV, against a bar of 0.06 and 0.125 for predicting no change"}}, "warnings": "An alloy is one small ordered cell, the interfaces are undoped, and the atoms don't vibrate. Whether a layer could be grown, or would relax its strain, separate or take another structure, is untested.", "definitions": "The barrier for electrons is the second layer's conduction edge less the first's, and that for holes is the first's valence edge less the second's. Of the four methods, the last is the result, and the only one that the check against measurements speaks of. The substrate only sets the lattice in the plane. Strain is positive under tension, against a lattice that in an alloy is interpolated linearly between calculated ones.", "barriers_from_the_first_layer_into_the_second_eV": {"r²SCAN": {"electrons": -0.724, "holes": 0.001}, "HSE06": {"electrons": -0.714, "holes": -0.035}, "dielectric-dependent hybrid": {"electrons": -0.789, "holes": -0.171}, "that hybrid with spin–orbit coupling": {"electrons": -0.789, "holes": -0.17}}, "calculated_alignment": "straddling (type I)", "layers": [{"material": "β-Al₁.₂₅In₀.₂₅Ga₀.₅O₃", "is_an_ordered_model_of_an_alloy": true, "strains_along_the_cell_vectors_in_the_plane_percent": [1.15, 0.8], "principal_strains_in_the_plane_percent": [0.55, 1.26], "strain_along_the_growth_percent": -0.57, "mean_bonds_A": {"In–O": 2.133, "Al–O": 1.956, "Al–O in tetrahedra": 1.788, "Ga–O in tetrahedra": 1.842}, "electronic_permittivity_r2scan": 3.31, "share_of_exact_exchange": 0.302, "orbitals_of_the_edges_r2scan": {"valence": {"O 2p": 0.978, "Al 3p": 0.013}, "conduction": {"O 2s": 0.274, "O 2p": 0.115, "In 5s": 0.183, "In 5p": 0.007, "Al 3s": 0.153, "Al 3p": 0.016, "Ga 4s": 0.248}}, "gap_eV": {"r²SCAN": 3.557, "HSE06": 4.651, "dielectric-dependent hybrid": 5.918, "that hybrid with spin–orbit coupling": 5.919}, "structure_before_relaxing_A": {"symbols": ["O", "O", "O", "O", "O", "O", "O", "O", "O", "O", "O", "O", "In", "Al", "Al", "Al", "Al", "Al", "Ga", "Ga"], "cell": [[5.809, 0.0, 0.0], [-2.925066, 11.899769, 0.0], [0.0, 0.0, 2.988865]], "positions": [[0.156354, 1.963462, 0.0], [2.764431, 2.05866, 0.0], [0.04208, 5.902285, 0.0], [2.841854, 5.997484, 0.0], [0.119503, 9.841109, 0.0], [2.72758, 9.936307, 0.0], [4.304387, 0.047599, 1.494432], [1.582036, 3.891225, 1.494432], [4.190113, 3.986423, 1.494432], [-1.306179, 7.913346, 1.494432], [1.301898, 8.008545, 1.494432], [-1.420453, 11.85217, 1.494432], [2.990452, 4.045922, 0.0], [-0.106518, 7.853848, 0.0], [1.356015, 1.903963, 1.494432], [1.527919, 9.995806, 1.494432], [4.354899, 1.070979, 0.0], [-1.470965, 10.82879, 0.0], [-0.008432, 4.878905, 1.494432], [2.892366, 7.020864, 1.494432]]}, "structure_after_relaxing_A": {"symbols": ["O", "O", "O", "O", "O", "O", "O", "O", "O", "O", "O", "O", "In", "Al", "Al", "Al", "Al", "Al", "Ga", "Ga"], "cell": [[5.809, 0.0, 0.0], [-2.925066, 11.899769, 0.0], [0.0, 0.0, 2.987773]], "positions": [[0.133352, 1.700759, 0.0], [2.716427, 1.838043, 0.0], [0.10988, 6.065597, -0.0], [2.877985, 6.17653, -0.0], [0.094466, 9.885419, 0.0], [2.68972, 10.014821, 0.0], [4.275379, 0.016334, 1.493887], [1.431247, 3.733743, 1.493887], [4.381359, 3.947038, 1.493887], [-1.205162, 7.995172, 1.493887], [1.296515, 8.153105, 1.493887], [-1.458646, 11.726856, 1.493887], [2.957136, 4.036182, 0.0], [-0.040671, 7.960462, -0.0], [1.29331, 1.702451, 1.493887], [1.490793, 10.069649, 1.493887], [4.317387, 0.966297, 0.0], [-1.501552, 10.782545, 0.0], [0.045787, 4.989192, 1.493887], [2.934628, 7.237497, 1.493887]]}}, {"material": "β-Al₀.₇₅In₀.₅Ga₀.₇₅O₃", "is_an_ordered_model_of_an_alloy": true, "strains_along_the_cell_vectors_in_the_plane_percent": [-0.58, -1.57], "principal_strains_in_the_plane_percent": [-2.19, -0.32], "strain_along_the_growth_percent": 1.06, "mean_bonds_A": {"In–O": 2.129, "Al–O": 1.969, "Al–O in tetrahedra": 1.795, "Ga–O in tetrahedra": 1.834}, "electronic_permittivity_r2scan": 3.53, "share_of_exact_exchange": 0.284, "orbitals_of_the_edges_r2scan": {"valence": {"O 2p": 0.988, "Ga 3d": 0.006}, "conduction": {"O 2s": 0.274, "O 2p": 0.111, "In 5s": 0.217, "In 5p": 0.017, "Al 3s": 0.091, "Al 3p": 0.006, "Ga 4s": 0.274, "Ga 4p": 0.01}}, "gap_eV": {"r²SCAN": 2.834, "HSE06": 3.902, "dielectric-dependent hybrid": 4.958, "that hybrid with spin–orbit coupling": 4.96}, "structure_before_relaxing_A": {"symbols": ["O", "O", "O", "O", "O", "O", "O", "O", "O", "O", "O", "O", "In", "In", "Al", "Al", "Al", "Ga", "Ga", "Ga"], "cell": [[5.809, 0.0, 0.0], [-2.925066, 11.899769, 0.0], [0.0, 0.0, 3.107559]], "positions": [[0.156354, 1.963462, 0.0], [2.764431, 2.05866, 0.0], [0.04208, 5.902285, 0.0], [2.841854, 5.997484, 0.0], [0.119503, 9.841109, 0.0], [2.72758, 9.936307, 0.0], [4.304387, 0.047599, 1.553779], [1.582036, 3.891225, 1.553779], [4.190113, 3.986423, 1.553779], [-1.306179, 7.913346, 1.553779], [1.301898, 8.008545, 1.553779], [-1.420453, 11.85217, 1.553779], [2.990452, 4.045922, 0.0], [-0.106518, 7.853848, 0.0], [1.356015, 1.903963, 1.553779], [1.527919, 9.995806, 1.553779], [4.354899, 1.070979, 0.0], [-1.470965, 10.82879, 0.0], [-0.008432, 4.878905, 1.553779], [2.892366, 7.020864, 1.553779]]}, "structure_after_relaxing_A": {"symbols": ["O", "O", "O", "O", "O", "O", "O", "O", "O", "O", "O", "O", "In", "In", "Al", "Al", "Al", "Ga", "Ga", "Ga"], "cell": [[5.809, 0.0, 0.0], [-2.925066, 11.899769, 0.0], [0.0, 0.0, 3.116755]], "positions": [[0.145768, 1.763473, 0.0], [2.730091, 1.828496, 0.0], [0.08086, 5.777494, -0.0], [2.831987, 6.11677, 0.0], [0.20731, 10.056605, -0.0], [2.676841, 10.110533, 0.0], [4.335974, 0.114774, 1.558378], [1.464657, 3.661762, 1.558378], [4.296763, 3.858793, 1.558378], [-1.407776, 8.064167, 1.558378], [1.417323, 8.223108, 1.558378], [-1.449394, 11.843774, 1.558378], [2.943137, 3.968945, 0.0], [-0.047449, 7.909539, -0.0], [1.278497, 1.741991, 1.558378], [1.56791, 10.180794, 1.558378], [4.339036, 0.994394, 0.0], [-1.466101, 10.881719, -0.0], [0.01287, 4.787979, 1.558378], [2.881037, 7.112582, 1.558378]]}}], "superlattice": {"thicknesses_A": {"β-Al₀.₇₅In₀.₅Ga₀.₇₅O₃": 10.9, "β-Al₁.₂₅In₀.₂₅Ga₀.₅O₃": 10.5}, "atoms_held": [2, 5, 9, 12, 16, 19, 22, 25, 29, 32, 36, 39, 44, 47, 50, 53, 58, 61, 64, 67, 71, 74, 78, 81, 85, 88, 93, 96, 100, 103, 107, 110, 113, 116, 121, 124, 127, 130, 135, 138], "structure_before_relaxing_A": {"symbols": ["O", "O", "O", "O", "O", "O", "O", "O", "O", "O", "O", "O", "O", "O", "O", "O", "O", "O", "O", "O", "O", "O", "O", "O", "O", "O", "O", "O", "O", "O", "O", "O", "O", "O", "O", "O", "O", "O", "O", "O", "O", "O", "In", "In", "In", "In", "In", "In", "In", "Al", "Al", "Al", "Al", "Al", "Al", "Al", "Al", "Al", "Al", "Al", "Ga", "Ga", "Ga", "Ga", "Ga", "Ga", "Ga", "Ga", "Ga", "Ga", "O", "O", "O", "O", "O", "O", "O", "O", "O", "O", "O", "O", "O", "O", "O", "O", "O", "O", "O", "O", "O", "O", "O", "O", "O", "O", "O", "O", "O", "O", "O", "O", "O", "O", "O", "O", "O", "O", "O", "O", "O", "O", "In", "In", "In", "Al", "Al", "Al", "Al", "Al", "Al", "Al", "Al", "Al", "Al", "Al", "Al", "Al", "Al", "Al", "Al", "Al", "Al", "Ga", "Ga", "Ga", "Ga", "Ga", "Ga", "Ga"], "cell": [[5.809, 0.0, 0.0], [-2.925066, 11.899769, 0.0], [0.0, 0.0, 21.365848]], "positions": [[0.145768, 1.763473, -0.0], [0.145768, 1.763473, 3.116755], [0.145768, 1.763473, 6.23351], [0.145768, 1.763473, 9.350265], [2.730091, 1.828496, 3.116755], [2.730091, 1.828496, 6.23351], [2.730091, 1.828496, 9.350265], [0.08086, 5.777494, -0.0], [0.08086, 5.777494, 3.116755], [0.08086, 5.777494, 6.23351], [0.08086, 5.777494, 9.350265], [2.831987, 6.11677, 3.116755], [2.831987, 6.11677, 6.23351], [2.831987, 6.11677, 9.350265], [0.20731, 10.056605, -0.0], [0.20731, 10.056605, 3.116755], [0.20731, 10.056605, 6.23351], [0.20731, 10.056605, 9.350265], [2.676841, 10.110533, 3.116755], [2.676841, 10.110533, 6.23351], [2.676841, 10.110533, 9.350265], [4.335974, 0.114774, 1.558378], [4.335974, 0.114774, 4.675133], [4.335974, 0.114774, 7.791888], [1.464657, 3.661762, 1.558378], [1.464657, 3.661762, 4.675133], [1.464657, 3.661762, 7.791888], [1.464657, 3.661762, 10.908643], [4.296763, 3.858793, 1.558378], [4.296763, 3.858793, 4.675133], [4.296763, 3.858793, 7.791888], [-1.407776, 8.064167, 1.558378], [-1.407776, 8.064167, 4.675133], [-1.407776, 8.064167, 7.791888], [-1.407776, 8.064167, 10.908643], [1.417323, 8.223108, 1.558378], [1.417323, 8.223108, 4.675133], [1.417323, 8.223108, 7.791888], [-1.449394, 11.843774, 1.558378], [-1.449394, 11.843774, 4.675133], [-1.449394, 11.843774, 7.791888], [-1.449394, 11.843774, 10.908643], [2.943137, 3.968945, -0.0], [2.943137, 3.968945, 3.116755], [2.943137, 3.968945, 6.23351], [2.943137, 3.968945, 9.350265], [-0.047449, 7.909539, 3.116755], [-0.047449, 7.909539, 6.23351], [-0.047449, 7.909539, 9.350265], [1.278497, 1.741991, 1.558378], [1.278497, 1.741991, 4.675133], [1.278497, 1.741991, 7.791888], [1.56791, 10.180794, 1.558378], [1.56791, 10.180794, 4.675133], [1.56791, 10.180794, 7.791888], [1.56791, 10.180794, 10.908643], [4.339036, 0.994394, -0.0], [4.339036, 0.994394, 3.116755], [4.339036, 0.994394, 6.23351], [4.339036, 0.994394, 9.350265], [-1.466101, 10.881719, 3.116755], [-1.466101, 10.881719, 6.23351], [-1.466101, 10.881719, 9.350265], [0.01287, 4.787979, 1.558378], [0.01287, 4.787979, 4.675133], [0.01287, 4.787979, 7.791888], [2.881037, 7.112582, 1.558378], [2.881037, 7.112582, 4.675133], [2.881037, 7.112582, 7.791888], [2.881037, 7.112582, 10.908643], [0.133352, 1.700759, 12.402529], [0.133352, 1.700759, 15.390302], [0.133352, 1.700759, 18.378075], [2.716427, 1.838043, 12.402529], [2.716427, 1.838043, 15.390302], [2.716427, 1.838043, 18.378075], [2.716427, 1.838043, -0.0], [0.10988, 6.065597, 12.402529], [0.10988, 6.065597, 15.390302], [0.10988, 6.065597, 18.378075], [2.877985, 6.17653, 12.402529], [2.877985, 6.17653, 15.390302], [2.877985, 6.17653, 18.378075], [2.877985, 6.17653, -0.0], [0.094466, 9.885419, 12.402529], [0.094466, 9.885419, 15.390302], [0.094466, 9.885419, 18.378075], [2.68972, 10.014821, 12.402529], [2.68972, 10.014821, 15.390302], [2.68972, 10.014821, 18.378075], [2.68972, 10.014821, -0.0], [4.275379, 0.016334, 10.908643], [4.275379, 0.016334, 13.896416], [4.275379, 0.016334, 16.884189], [4.275379, 0.016334, 19.871962], [1.431247, 3.733743, 13.896416], [1.431247, 3.733743, 16.884189], [1.431247, 3.733743, 19.871962], [4.381359, 3.947038, 10.908643], [4.381359, 3.947038, 13.896416], [4.381359, 3.947038, 16.884189], [4.381359, 3.947038, 19.871962], [-1.205162, 7.995172, 13.896416], [-1.205162, 7.995172, 16.884189], [-1.205162, 7.995172, 19.871962], [1.296515, 8.153105, 10.908643], [1.296515, 8.153105, 13.896416], [1.296515, 8.153105, 16.884189], [1.296515, 8.153105, 19.871962], [-1.458646, 11.726856, 13.896416], [-1.458646, 11.726856, 16.884189], [-1.458646, 11.726856, 19.871962], [2.957136, 4.036182, 12.402529], [2.957136, 4.036182, 15.390302], [2.957136, 4.036182, 18.378075], [-0.040671, 7.960462, 12.402529], [-0.040671, 7.960462, 15.390302], [-0.040671, 7.960462, 18.378075], [-0.040671, 7.960462, -0.0], [1.29331, 1.702451, 10.908643], [1.29331, 1.702451, 13.896416], [1.29331, 1.702451, 16.884189], [1.29331, 1.702451, 19.871962], [1.490793, 10.069649, 13.896416], [1.490793, 10.069649, 16.884189], [1.490793, 10.069649, 19.871962], [4.317387, 0.966297, 12.402529], [4.317387, 0.966297, 15.390302], [4.317387, 0.966297, 18.378075], [-1.501552, 10.782545, 12.402529], [-1.501552, 10.782545, 15.390302], [-1.501552, 10.782545, 18.378075], [-1.501552, 10.782545, -0.0], [0.045787, 4.989192, 10.908643], [0.045787, 4.989192, 13.896416], [0.045787, 4.989192, 16.884189], [0.045787, 4.989192, 19.871962], [2.934628, 7.237497, 13.896416], [2.934628, 7.237497, 16.884189], [2.934628, 7.237497, 19.871962]]}, "structure_after_relaxing_A": {"symbols": ["O", "O", "O", "O", "O", "O", "O", "O", "O", "O", "O", "O", "O", "O", "O", "O", "O", "O", "O", "O", "O", "O", "O", "O", "O", "O", "O", "O", "O", "O", "O", "O", "O", "O", "O", "O", "O", "O", "O", "O", "O", "O", "In", "In", "In", "In", "In", "In", "In", "Al", "Al", "Al", "Al", "Al", "Al", "Al", "Al", "Al", "Al", "Al", "Ga", "Ga", "Ga", "Ga", "Ga", "Ga", "Ga", "Ga", "Ga", "Ga", "O", "O", "O", "O", "O", "O", "O", "O", "O", "O", "O", "O", "O", "O", "O", "O", "O", "O", "O", "O", "O", "O", "O", "O", "O", "O", "O", "O", "O", "O", "O", "O", "O", "O", "O", "O", "O", "O", "O", "O", "O", "O", "In", "In", "In", "Al", "Al", "Al", "Al", "Al", "Al", "Al", "Al", "Al", "Al", "Al", "Al", "Al", "Al", "Al", "Al", "Al", "Al", "Ga", "Ga", "Ga", "Ga", "Ga", "Ga", "Ga"], "cell": [[5.809, 0.0, 0.0], [-2.925066, 11.899769, 0.0], [0.0, 0.0, 21.365848]], "positions": [[0.141568, 1.73469, 0.043304], [0.154499, 1.729654, 3.112167], [0.145768, 1.763473, 6.23351], [0.145931, 1.731808, 9.337702], [2.732198, 1.837401, 3.087035], [2.730091, 1.828496, 6.23351], [2.724694, 1.835412, 9.363908], [0.105959, 6.040472, 0.076939], [0.12403, 5.80815, 3.151548], [0.08086, 5.777494, 6.23351], [0.123236, 5.803721, 9.299656], [2.883756, 6.178584, 3.08036], [2.831987, 6.11677, 6.23351], [2.884737, 6.178596, 9.3653], [0.096649, 9.91376, 0.019454], [0.200094, 10.046249, 3.1153], [0.20731, 10.056605, 6.23351], [0.197782, 10.037421, 9.345063], [2.681719, 10.071487, 3.105026], [2.676841, 10.110533, 6.23351], [2.677044, 10.05207, 9.348653], [4.310533, 0.072652, 1.576941], [4.335974, 0.114774, 4.675133], [4.331042, 0.100883, 7.785067], [1.453392, 3.700248, 1.569232], [1.464657, 3.661762, 4.675133], [1.464738, 3.656559, 7.788944], [1.448197, 3.696447, 10.874586], [4.342605, 3.922344, 1.583158], [4.296763, 3.858793, 4.675133], [4.294341, 3.849012, 7.79159], [-1.292154, 8.022861, 1.360913], [-1.407776, 8.064167, 4.675133], [-1.404414, 8.082783, 7.804058], [-1.305624, 8.030197, 11.08805], [1.351649, 8.198926, 1.429957], [1.417323, 8.223108, 4.675133], [1.400044, 8.220025, 7.803766], [-1.445125, 11.79532, 1.50023], [-1.449394, 11.843774, 4.675133], [-1.44926, 11.837933, 7.7981], [-1.451415, 11.790883, 10.941327], [2.967958, 4.006336, 0.040185], [2.944496, 4.008848, 3.109215], [2.943137, 3.968945, 6.23351], [2.937758, 4.010453, 9.343617], [-0.07082, 7.914203, 3.066727], [-0.047449, 7.909539, 6.23351], [-0.075758, 7.903418, 9.398372], [1.293081, 1.732433, 1.569658], [1.278497, 1.741991, 4.675133], [1.27777, 1.739937, 7.788955], [1.539665, 10.131979, 1.558356], [1.56791, 10.180794, 4.675133], [1.556393, 10.159668, 7.784078], [1.529534, 10.128177, 10.882921], [4.333276, 0.979721, 0.048325], [4.334968, 0.988143, 3.11595], [4.339036, 0.994394, 6.23351], [4.328398, 0.987413, 9.331792], [-1.4746, 10.890934, 3.101563], [-1.466101, 10.881719, 6.23351], [-1.48064, 10.869874, 9.353523], [0.038708, 4.904579, 1.543398], [0.01287, 4.787979, 4.675133], [0.009689, 4.783034, 7.780002], [2.908879, 7.186852, 1.515059], [2.881037, 7.112582, 4.675133], [2.878683, 7.134993, 7.785635], [2.902716, 7.185743, 10.924689], [0.137423, 1.733734, 12.389105], [0.133352, 1.700759, 15.390302], [0.137946, 1.703586, 18.389586], [2.726047, 1.839222, 12.409504], [2.716427, 1.838043, 15.390302], [2.722875, 1.843826, 18.385614], [2.731577, 1.843922, 0.023505], [0.096593, 6.040521, 12.355471], [0.10988, 6.065597, 15.390302], [0.118464, 6.062013, 18.391084], [2.845865, 6.126342, 12.414199], [2.877985, 6.17653, 15.390302], [2.878027, 6.178136, 18.383279], [2.851224, 6.134837, 0.016901], [0.096415, 9.91211, 12.411635], [0.094466, 9.885419, 15.390302], [0.09159, 9.887438, 18.391149], [2.687628, 10.074448, 12.396694], [2.68972, 10.014821, 15.390302], [2.68687, 10.028798, 18.394984], [2.690377, 10.085875, 0.037691], [4.3071, 0.067557, 10.863641], [4.280429, 0.033349, 13.886857], [4.275379, 0.016334, 16.884189], [4.282102, 0.03926, 19.902135], [1.433151, 3.736857, 13.891486], [1.431247, 3.733743, 16.884189], [1.439147, 3.738632, 19.898876], [4.342107, 3.90858, 10.859475], [4.384823, 3.957433, 13.892777], [4.381359, 3.947038, 16.884189], [4.383667, 3.97075, 19.898956], [-1.205683, 7.979597, 13.919824], [-1.205162, 7.995172, 16.884189], [-1.196782, 7.97112, 19.86603], [1.3448, 8.190246, 11.020161], [1.300191, 8.153704, 13.897406], [1.296515, 8.153105, 16.884189], [1.307968, 8.158698, 19.893027], [-1.458748, 11.737354, 13.904477], [-1.458646, 11.726856, 16.884189], [-1.455088, 11.743831, 19.885412], [2.963977, 4.000371, 12.394104], [2.957136, 4.036182, 15.390302], [2.963012, 4.034032, 18.391857], [-0.035766, 7.977726, 12.454717], [-0.040671, 7.960462, 15.390302], [-0.03974, 7.962431, 18.374174], [-0.032572, 7.97945, -0.023572], [1.290236, 1.726887, 10.868885], [1.293907, 1.707305, 13.891713], [1.29331, 1.702451, 16.884189], [1.294175, 1.714032, 19.897167], [1.494041, 10.091317, 13.886529], [1.490793, 10.069649, 16.884189], [1.497114, 10.093252, 19.902475], [4.330089, 0.980761, 12.383041], [4.317387, 0.966297, 15.390302], [4.321353, 0.966149, 18.390051], [-1.493764, 10.805515, 12.404387], [-1.501552, 10.782545, 15.390302], [-1.501625, 10.796108, 18.390014], [-1.489487, 10.815817, 0.027199], [0.033513, 4.894301, 10.899538], [0.051637, 4.995241, 13.886407], [0.045787, 4.989192, 16.884189], [0.056881, 5.002005, 19.903154], [2.934519, 7.220686, 13.889966], [2.934628, 7.237497, 16.884189], [2.939427, 7.216864, 19.893138]]}}, "run_times": ["r²SCAN relaxation of a strained layer in the DFT code, 2 runs (20 atoms): 37 to 46 s each on 16 vCPUs (AMD EPYC).", "r²SCAN bands and permittivity of a strained layer in the DFT code, 2 runs (20 atoms): 96 to 107 s each on 16 vCPUs (AMD EPYC).", "r²SCAN, HSE06, dielectric-dependent hybrid and spin–orbit levels of a strained layer in the DFT code, 2 runs (20 atoms): 70 to 104 s each on 16 vCPUs (AMD EPYC).", "r²SCAN relaxation of the superlattice (140 atoms): 90 s on 16 vCPUs (AMD EPYC)."]}